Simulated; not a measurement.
{"material": "Al on AlAs(110)", "family": "semiconductors under one contact", "design": {"semiconductor": "AlAs", "face": "(110)", "contact": "Al"}, "name": "Al on AlAs(110)", "semiconductor": "AlAs", "semiconductor_face": "(110)", "contact": "Al", "contact_structure": "fcc", "contact_space_group": "Fm-3m", "spin": "none, so any magnetic order is left out", "terminating_element": null, "segregated_element": null, "method": "Periodic cells of alternating semiconductor and contact, each with two interfaces and its own orientation of the contact, which takes the strain. The learned potential PET-MAD chose each cell's endings and arrangement. Our DFT code then relaxed all but the semiconductor's middle in r²SCAN (PAW, 480 eV). A barrier joins r²SCAN's Fermi level to the bulk's HSE06 band edges through the electrostatic potential in that middle, with spin–orbit coupling in the valence edge. It and the interface energy are means of the cell's two interfaces. The interface energy is against the bulk semiconductor and the strained contact, whose strain energy is the learned potential's, at the chemical potentials given, and against the pure element for any added atoms. A relaxation has settled once its forces are under 0.12 eV/Å and the next step promises under 0.03 eV, or once they are under 0.35 eV/Å and two steps have gained under 0.03 eV.", "check_against_measurements": {"summary": "The calculated electron barriers were compared with 84 published values, for cleanly laid metals and a few silicides on 16 semiconductors, and their difference between two semiconductors under one contact was 0.42 eV off (root mean square), or 0.38 eV without two partly finished cases. Diamond, SiC, GaN and ZnO were then set aside, as their barriers had been 0.6 to 1.2 eV off in separate checks of changing the contact, and on the other eleven it was 0.30 eV off, against 0.58 eV for predicting none, with barriers that were 0.16 eV too low on average, and nearly 0.4 eV on ZnS, ZnTe and CdTe. The difference between two contacts on one III–V crystal was worse than predicting none, and so was that between two nitrides or other such compounds on Si or Ge. On Ge, counting a later comparison, six of the seven contacts that were calculated under 0.35 eV measure 0.49 to 0.60. The ordered alloys, InAs, GaSb, AlSb, AlP, BP, BAs, BeTe, CdSe, the polar faces of CdS, compound contacts on any of these but Si and Ge, hole barriers, interface energies and the effect of changing the face are unchecked.", "properties": {"electron barrier": {"bar": "missed, with an error in a change of 0.42 eV, against a bar of 0.40 and 1.50 for predicting no change, once two partly finished cases are counted", "least_change_taken_as_resolved": "0.45 eV"}}, "failed": {"a barrier's change between two contacts on one III–V crystal": "an error in a change of 0.22 eV, against a bar of 0.40 and 0.17 for predicting no change", "a barrier's change between two nitrides or other such compounds on Si or Ge": "an error in a change of 0.36 eV, against a bar of 0.40 and 0.26 for predicting no change"}}, "notes": ["arsenic's chemical potential is against its layers as r²SCAN relaxed them, which lie much further apart than in grey arsenic", "every interface is clean and at 0 K; the search lets the outer 3 to 4 Å of each crystal mix, which for a reactive metal can take up most or all of the contact, as that may be only 11 Å thick", "the search is short and can miss the lowest arrangement, and the barriers have no image lowering or band bending", "VASP supplied the band edges' small steps from the k-mesh to the true extrema, and the spin–orbit shift", "the k-mesh is shifted to leave out the zone's centre, so states at a band's very edge aren't sampled; a negative barrier means that the Fermi level lies in the band, and its size is rough"], "electron_barrier_eV": 0.89, "hole_barrier_eV": 1.1, "hse06_band_gap_eV": 1.99, "interface_energy_J_per_m2": 1.11, "values_are": "means over the cells", "cells_without_a_result": 0, "barrier_standard_error_eV": 0.07, "barrier_standard_error_is": "from the 0.14 eV by which such a contact's cells usually scatter", "chemical_potentials_against_the_elements_eV": {"Al": 0.0, "As": -1.25}, "cells": [{"contact_face": "(110)", "contact_strains_percent": [0.5, 0.5], "area_angstrom2": 45.6, "formula": "Al54As26", "electron_barrier_eV": 0.94, "hole_barrier_eV": 1.05, "interface_energy_J_per_m2": 1.12, "k_mesh": [4, 4, 1], "largest_force_eV_per_angstrom": 0.049, "relaxation_settled": true, "thickest_mixed_layer_angstrom": 0.0, "contact_atoms": 29, "contact_atoms_over_3.6_angstrom_from_the_semiconductors": 20, "structure_from_the_learned_potential": {"lattice_angstrom": [[4.014, 5.676, 0.0], [-4.014, 5.676, 0.0], [-0.007, -2.831, 37.043]], "species": ["Al", "Al", "Al", "Al", "Al", "Al", "Al", "Al", "Al", "Al", "As", "As", "As", "As", "Al", "Al", "Al", "Al", "As", "As", "Al", "As", "Al", "As", "Al", "As", "Al", "As", "Al", "As", "Al", "As", "Al", "As", "Al", "As", "Al", "As", "Al", "As", "Al", "As", "Al", "As", "Al", "As", "Al", "As", "As", "As", "Al", "Al", "Al", "Al", "As", "As", "As", "As", "Al", "Al", "Al", "Al", "Al", "Al", "Al", "Al", "Al", "Al", "Al", "Al", "Al", "Al", "Al", "Al", "Al", "Al", "Al", "Al", "Al", "Al"], "cartesian_positions_angstrom": [[1.05, 6.134, -15.682], [-2.964, 6.134, -15.682], [1.046, 3.322, -15.648], [1.046, 8.998, -15.648], [-1.018, 7.534, -14.364], [-1.018, 1.858, -14.364], [-0.875, 4.782, -14.309], [3.139, 4.782, -14.309], [-1.944, 8.47, -12.062], [2.07, 8.47, -12.062], [0.045, 4.272, -12.028], [0.045, 9.948, -12.028], [-2.012, 7.088, -10.029], [2.002, 7.088, -10.029], [-0.003, 11.37, -10.03], [-0.003, 5.694, -10.031], [2.01, 8.52, -8.021], [-2.004, 8.52, -8.021], [0.003, 9.934, -8.036], [0.003, 4.258, -8.036], [0.0, 0.0, -6.021], [-2.007, 7.095, -6.021], [0.0, 5.676, -6.021], [2.007, 7.095, -6.021], [2.007, 2.838, -4.014], [0.0, 9.934, -4.014], [2.007, 8.514, -4.014], [0.0, 4.257, -4.014], [0.0, 0.0, -2.007], [-2.007, 7.095, -2.007], [0.0, 5.676, -2.007], [2.007, 7.095, -2.007], [-2.007, 8.514, 0.0], [0.0, 9.934, 0.0], [-2.007, 2.838, 0.0], [0.0, 4.257, 0.0], [0.0, 0.0, 2.007], [-2.007, 7.095, 2.007], [0.0, 5.676, 2.007], [2.007, 7.095, 2.007], [2.007, 2.838, 4.014], [0.0, 9.934, 4.014], [-2.007, 2.838, 4.014], [0.0, 4.257, 4.014], [0.0, 0.0, 6.021], [-2.007, 7.095, 6.021], [0.0, 5.676, 6.021], [2.007, 7.095, 6.021], [-0.003, 4.256, 8.034], [-0.003, 9.932, 8.034], [2.004, 8.518, 8.022], [-2.01, 8.518, 8.022], [-0.012, 11.368, 10.029], [-0.012, 5.692, 10.029], [-2.021, 7.084, 10.028], [1.993, 7.084, 10.028], [0.029, 9.944, 12.025], [0.029, 4.268, 12.025], [2.052, 8.469, 12.058], [-1.962, 8.469, 12.058], [3.127, 4.774, 14.306], [-0.887, 4.774, 14.306], [-1.033, 1.848, 14.353], [-1.033, 7.524, 14.353], [1.034, 8.991, 15.645], [1.034, 3.314, 15.645], [1.037, 6.128, 15.682], [-2.977, 6.128, 15.682], [-0.99, 1.894, 17.112], [-0.982, 4.724, 17.159], [-0.99, 7.57, 17.112], [3.032, 4.724, 17.159], [1.02, 8.989, 18.51], [-2.993, 6.151, 18.528], [1.02, 3.313, 18.51], [1.021, 6.151, 18.528], [3.026, 4.737, 19.923], [-0.979, 1.889, 19.877], [-0.988, 4.737, 19.924], [-0.979, 7.566, 19.877]]}, "structure_relaxed_in_r2scan": {"lattice_angstrom": [[4.014, 5.676, 0.0], [-4.014, 5.676, 0.0], [0.012, -2.83, 36.897]], "species": ["Al", "Al", "Al", "Al", "Al", "Al", "Al", "Al", "Al", "Al", "As", "As", "As", "As", "Al", "Al", "Al", "Al", "As", "As", "Al", "As", "Al", "As", "Al", "As", "Al", "As", "Al", "As", "Al", "As", "Al", "As", "Al", "As", "Al", "As", "Al", "As", "Al", "As", "Al", "As", "Al", "As", "Al", "As", "As", "As", "Al", "Al", "Al", "Al", "As", "As", "As", "As", "Al", "Al", "Al", "Al", "Al", "Al", "Al", "Al", "Al", "Al", "Al", "Al", "Al", "Al", "Al", "Al", "Al", "Al", "Al", "Al", "Al", "Al"], "cartesian_positions_angstrom": [[1.037, 6.089, -15.733], [-2.976, 6.089, -15.733], [1.015, 3.298, -15.712], [1.015, 8.974, -15.712], [-1.034, 7.489, -14.359], [-1.034, 1.812, -14.359], [-0.85, 4.75, -14.293], [3.164, 4.75, -14.293], [-1.948, 8.477, -12.054], [2.066, 8.477, -12.054], [0.046, 4.264, -12.008], [0.047, 9.941, -12.008], [-2.015, 7.094, -10.024], [1.999, 7.094, -10.024], [-0.007, 11.372, -10.022], [-0.007, 5.696, -10.022], [2.011, 8.521, -8.024], [-2.003, 8.521, -8.024], [0.003, 9.938, -8.029], [0.003, 4.262, -8.029], [0.0, 0.0, -6.021], [-2.007, 7.095, -6.021], [0.0, 5.676, -6.021], [2.007, 7.095, -6.021], [2.007, 2.838, -4.014], [0.0, 9.934, -4.014], [2.007, 8.514, -4.014], [0.0, 4.257, -4.014], [0.0, 0.0, -2.007], [-2.007, 7.095, -2.007], [0.0, 5.676, -2.007], [2.007, 7.095, -2.007], [-2.007, 8.514, 0.0], [0.0, 9.934, 0.0], [-2.007, 2.838, 0.0], [0.0, 4.257, 0.0], [0.0, 0.0, 2.007], [-2.007, 7.095, 2.007], [0.0, 5.676, 2.007], [2.007, 7.095, 2.007], [2.007, 2.838, 4.014], [0.0, 9.934, 4.014], [-2.007, 2.838, 4.014], [0.0, 4.257, 4.014], [0.0, 0.0, 6.021], [-2.007, 7.095, 6.021], [0.0, 5.676, 6.021], [2.007, 7.095, 6.021], [0.002, 4.265, 8.033], [0.002, 9.941, 8.033], [2.01, 8.523, 8.026], [-2.004, 8.523, 8.026], [-0.009, 11.376, 10.028], [-0.009, 5.7, 10.028], [-2.017, 7.099, 10.03], [1.997, 7.099, 10.03], [0.043, 9.948, 12.018], [0.043, 4.272, 12.017], [2.063, 8.483, 12.063], [-1.95, 8.483, 12.063], [3.164, 4.76, 14.304], [-0.85, 4.76, 14.304], [-1.035, 1.824, 14.371], [-1.035, 7.5, 14.371], [1.018, 8.984, 15.727], [1.018, 3.308, 15.727], [1.04, 6.098, 15.747], [-2.974, 6.098, 15.747], [-0.996, 1.876, 17.104], [-0.986, 4.704, 17.128], [-0.996, 7.552, 17.104], [3.027, 4.704, 17.128], [1.01, 8.964, 18.446], [-3.004, 6.126, 18.466], [1.01, 3.288, 18.446], [1.01, 6.126, 18.466], [3.022, 4.713, 19.806], [-0.982, 1.866, 19.782], [-0.992, 4.713, 19.806], [-0.982, 7.542, 19.782]]}}, {"contact_face": "(110)", "contact_strains_percent": [0.5, 0.5], "area_angstrom2": 68.4, "formula": "Al89As39", "electron_barrier_eV": 0.96, "hole_barrier_eV": 1.04, "interface_energy_J_per_m2": 1.17, "k_mesh": [4, 4, 1], "largest_force_eV_per_angstrom": 0.054, "relaxation_settled": true, "thickest_mixed_layer_angstrom": 0.0, "contact_atoms": 49, "contact_atoms_over_3.6_angstrom_from_the_semiconductors": 31, "structure_from_the_learned_potential": {"lattice_angstrom": [[4.014, 5.676, 0.0], [-8.028, 5.676, 0.0], [1.348, 1.861, 38.923]], "species": ["Al", "Al", "Al", "Al", "Al", "Al", "Al", "Al", "Al", "Al", "Al", "Al", "Al", "Al", "Al", "Al", "Al", "As", "Al", "Al", "As", "As", "As", "As", "Al", "As", "Al", "Al", "Al", "Al", "Al", "As", "As", "As", "Al", "As", "Al", "As", "Al", "As", "Al", "As", "Al", "As", "Al", "As", "Al", "As", "Al", "As", "Al", "As", "Al", "As", "Al", "As", "Al", "As", "Al", "As", "Al", "As", "Al", "As", "Al", "As", "Al", "As", "Al", "As", "Al", "As", "Al", "As", "Al", "As", "As", "As", "As", "Al", "Al", "Al", "Al", "Al", "As", "Al", "As", "As", "As", "As", "Al", "Al", "As", "Al", "Al", "Al", "Al", "Al", "Al", "Al", "Al", "Al", "Al", "Al", "Al", "Al", "Al", "Al", "Al", "Al", "Al", "Al", "Al", "Al", "Al", "Al", "Al", "Al", "Al", "Al", "Al", "Al", "Al", "Al", "Al", "Al", "Al", "Al"], "cartesian_positions_angstrom": [[0.62, 7.986, -16.764], [-2.066, 7.07, -16.754], [-3.433, 10.855, -16.711], [-4.786, 6.135, -16.591], [1.893, 4.281, -16.537], [-0.711, 3.299, -16.512], [-2.732, 4.671, -15.27], [-1.4, 9.435, -15.278], [-4.096, 8.489, -15.272], [2.629, 6.596, -15.232], [-6.722, 7.668, -15.063], [0.029, 5.203, -14.611], [0.515, 7.85, -14.101], [-2.075, 7.002, -14.076], [-3.342, 10.93, -14.017], [-4.718, 6.097, -13.739], [-5.966, 8.311, -12.285], [0.078, 4.193, -12.264], [-2.03, 2.919, -12.1], [-1.953, 8.525, -11.929], [-4.035, 9.864, -11.946], [-4.043, 4.418, -11.93], [1.994, 7.113, -10.102], [-6.044, 7.132, -10.069], [0.04, 5.613, -10.15], [-1.957, 7.043, -9.987], [-4.023, 11.379, -10.005], [-4.036, 5.748, -9.912], [-2.002, 2.828, -8.043], [-6.033, 8.527, -8.029], [-1.989, 8.511, -8.01], [0.0, 4.264, -8.075], [-4.01, 9.926, -8.028], [-4.006, 4.247, -7.995], [-4.014, 5.676, -6.021], [-2.007, 7.095, -6.021], [-8.028, 5.676, -6.021], [-6.021, 7.095, -6.021], [0.0, 5.676, -6.021], [-2.007, 1.419, -6.021], [-2.007, 8.514, -4.014], [-4.014, 4.257, -4.014], [-6.021, 8.514, -4.014], [-4.014, 9.934, -4.014], [-2.007, 2.838, -4.014], [0.0, 4.257, -4.014], [-4.014, 5.676, -2.007], [-2.007, 7.095, -2.007], [0.0, 0.0, -2.007], [-6.021, 7.095, -2.007], [0.0, 5.676, -2.007], [-2.007, 1.419, -2.007], [-2.007, 8.514, 0.0], [-4.014, 4.257, 0.0], [-6.021, 8.514, 0.0], [-4.014, 9.934, 0.0], [-2.007, 2.838, 0.0], [0.0, 4.257, 0.0], [-4.014, 5.676, 2.007], [-2.007, 7.095, 2.007], [-8.028, 5.676, 2.007], [-6.021, 7.095, 2.007], [0.0, 5.676, 2.007], [-2.007, 1.419, 2.007], [-2.007, 8.514, 4.014], [-4.014, 4.257, 4.014], [2.007, 2.838, 4.014], [-4.014, 9.934, 4.014], [-2.007, 2.838, 4.014], [0.0, 4.257, 4.014], [-4.014, 5.676, 6.021], [-2.007, 7.095, 6.021], [-8.028, 5.676, 6.021], [-6.021, 7.095, 6.021], [0.0, 5.676, 6.021], [-2.007, 1.419, 6.021], [-4.012, 9.923, 7.994], [-0.003, 4.25, 8.029], [-4.02, 4.264, 8.073], [-6.009, 8.512, 8.01], [-2.027, 2.85, 8.031], [-2.009, 8.503, 8.043], [-4.05, 11.431, 9.906], [-0.02, 5.699, 10.009], [-5.981, 7.041, 9.982], [-3.985, 5.611, 10.15], [1.969, 7.133, 10.073], [-2.031, 7.11, 10.101], [-4.067, 10.094, 11.915], [-0.04, 4.177, 11.947], [-5.984, 8.519, 11.925], [-2.056, 8.603, 12.087], [-3.958, 4.192, 12.264], [-1.976, 2.636, 12.288], [3.309, 6.058, 13.752], [0.668, 5.195, 14.04], [-6.073, 6.965, 14.048], [-3.474, 7.81, 14.106], [-3.98, 5.174, 14.624], [1.319, 7.616, 15.04], [-1.38, 6.539, 15.252], [-0.063, 2.765, 15.273], [-5.397, 9.396, 15.278], [-2.727, 10.324, 15.275], [-0.7, 8.934, 16.504], [-2.101, 4.217, 16.525], [3.237, 6.111, 16.616], [0.594, 5.139, 16.75], [-3.378, 7.962, 16.766], [-6.063, 7.039, 16.723], [1.273, 7.536, 18.036], [-2.734, 10.354, 18.039], [-1.382, 6.557, 18.04], [-0.064, 2.776, 18.048], [-5.4, 9.42, 18.073], [-4.067, 5.608, 18.017], [0.611, 5.138, 19.53], [-3.389, 7.986, 19.53], [-2.057, 4.214, 19.386], [3.288, 6.105, 19.47], [-6.083, 7.055, 19.474], [-0.742, 8.938, 19.377], [-0.051, 2.779, 20.887], [-4.064, 5.627, 20.848], [1.279, 7.502, 20.866], [-5.41, 9.445, 20.922], [-2.745, 10.359, 20.876], [-1.384, 6.555, 20.886]]}, "structure_relaxed_in_r2scan": {"lattice_angstrom": [[4.014, 5.676, 0.0], [-8.028, 5.676, 0.0], [1.303, 1.95, 38.894]], "species": ["Al", "Al", "Al", "Al", "Al", "Al", "Al", "Al", "Al", "Al", "Al", "Al", "Al", "Al", "Al", "Al", "Al", "As", "Al", "Al", "As", "As", "As", "As", "Al", "As", "Al", "Al", "Al", "Al", "Al", "As", "As", "As", "Al", "As", "Al", "As", "Al", "As", "Al", "As", "Al", "As", "Al", "As", "Al", "As", "Al", "As", "Al", "As", "Al", "As", "Al", "As", "Al", "As", "Al", "As", "Al", "As", "Al", "As", "Al", "As", "Al", "As", "Al", "As", "Al", "As", "Al", "As", "Al", "As", "As", "As", "As", "Al", "Al", "Al", "Al", "Al", "As", "Al", "As", "As", "As", "As", "Al", "Al", "As", "Al", "Al", "Al", "Al", "Al", "Al", "Al", "Al", "Al", "Al", "Al", "Al", "Al", "Al", "Al", "Al", "Al", "Al", "Al", "Al", "Al", "Al", "Al", "Al", "Al", "Al", "Al", "Al", "Al", "Al", "Al", "Al", "Al", "Al", "Al"], "cartesian_positions_angstrom": [[0.626, 7.947, -16.762], [-2.039, 7.054, -16.721], [-3.422, 10.792, -16.66], [-4.777, 6.101, -16.566], [1.933, 4.204, -16.526], [-0.68, 3.262, -16.537], [-2.731, 4.634, -15.271], [-1.42, 9.4, -15.287], [-4.088, 8.436, -15.231], [2.65, 6.554, -15.252], [-6.707, 7.643, -15.044], [0.023, 5.17, -14.64], [0.55, 7.801, -14.112], [-2.038, 6.987, -14.047], [-3.327, 10.933, -13.978], [-4.71, 6.068, -13.75], [-6.002, 8.344, -12.28], [0.049, 4.219, -12.255], [-2.052, 2.943, -12.086], [-1.989, 8.546, -11.924], [-4.064, 9.876, -11.924], [-4.073, 4.423, -11.915], [1.987, 7.126, -10.092], [-6.054, 7.153, -10.066], [0.027, 5.63, -10.151], [-1.97, 7.063, -9.981], [-4.028, 11.397, -10.003], [-4.049, 5.765, -9.914], [-2.004, 2.834, -8.047], [-6.041, 8.536, -8.035], [-1.993, 8.522, -8.013], [-0.006, 4.28, -8.07], [-4.014, 9.937, -8.026], [-4.008, 4.258, -7.992], [-4.014, 5.676, -6.021], [-2.007, 7.095, -6.021], [-8.028, 5.676, -6.021], [-6.021, 7.095, -6.021], [0.0, 5.676, -6.021], [-2.007, 1.419, -6.021], [-2.007, 8.514, -4.014], [-4.014, 4.257, -4.014], [-6.021, 8.514, -4.014], [-4.014, 9.934, -4.014], [-2.007, 2.838, -4.014], [0.0, 4.257, -4.014], [-4.014, 5.676, -2.007], [-2.007, 7.095, -2.007], [0.0, 0.0, -2.007], [-6.021, 7.095, -2.007], [0.0, 5.676, -2.007], [-2.007, 1.419, -2.007], [-2.007, 8.514, 0.0], [-4.014, 4.257, 0.0], [-6.021, 8.514, 0.0], [-4.014, 9.934, 0.0], [-2.007, 2.838, 0.0], [0.0, 4.257, 0.0], [-4.014, 5.676, 2.007], [-2.007, 7.095, 2.007], [-8.028, 5.676, 2.007], [-6.021, 7.095, 2.007], [0.0, 5.676, 2.007], [-2.007, 1.419, 2.007], [-2.007, 8.514, 4.014], [-4.014, 4.257, 4.014], [2.007, 2.838, 4.014], [-4.014, 9.934, 4.014], [-2.007, 2.838, 4.014], [0.0, 4.257, 4.014], [-4.014, 5.676, 6.021], [-2.007, 7.095, 6.021], [-8.028, 5.676, 6.021], [-6.021, 7.095, 6.021], [0.0, 5.676, 6.021], [-2.007, 1.419, 6.021], [-4.004, 9.921, 7.986], [0.005, 4.25, 8.027], [-4.019, 4.268, 8.067], [-6.001, 8.506, 8.022], [-2.026, 2.856, 8.03], [-2.002, 8.498, 8.05], [-4.041, 11.424, 9.905], [-0.009, 5.707, 10.007], [-5.968, 7.039, 9.992], [-3.968, 5.597, 10.162], [1.982, 7.134, 10.047], [-2.023, 7.111, 10.096], [-4.059, 10.1, 11.914], [-0.022, 4.18, 11.936], [-5.971, 8.53, 11.931], [-2.048, 8.602, 12.089], [-3.922, 4.143, 12.264], [-1.926, 2.604, 12.264], [3.319, 6.077, 13.749], [0.68, 5.183, 14.03], [-6.017, 6.955, 14.054], [-3.44, 7.751, 14.099], [-3.977, 5.132, 14.616], [1.294, 7.556, 15.168], [-1.384, 6.526, 15.274], [-0.053, 2.717, 15.269], [-5.393, 9.383, 15.293], [-2.713, 10.311, 15.291], [-0.7, 8.926, 16.541], [-2.09, 4.204, 16.545], [3.266, 6.09, 16.628], [0.583, 5.138, 16.722], [-3.388, 7.966, 16.756], [-6.066, 7.061, 16.735], [1.242, 7.531, 18.036], [-2.747, 10.374, 18.043], [-1.388, 6.562, 18.045], [-0.102, 2.8, 18.025], [-5.411, 9.424, 18.061], [-4.053, 5.602, 17.973], [0.592, 5.169, 19.508], [-3.406, 8.008, 19.522], [-2.076, 4.213, 19.387], [3.251, 6.098, 19.459], [-6.088, 7.078, 19.486], [-0.742, 8.951, 19.377], [-0.069, 2.806, 20.856], [-4.094, 5.666, 20.846], [1.256, 7.529, 20.901], [-5.46, 9.467, 20.923], [-2.785, 10.404, 20.892], [-1.414, 6.605, 20.896]]}}, {"contact_face": "(100)", "contact_strains_percent": [6.6, 0.5], "area_angstrom2": 68.4, "formula": "Al101As45", "electron_barrier_eV": 0.75, "hole_barrier_eV": 1.24, "interface_energy_J_per_m2": 1.07, "k_mesh": [6, 2, 1], "largest_force_eV_per_angstrom": 0.085, "relaxation_settled": true, "thickest_mixed_layer_angstrom": 0.0, "contact_atoms": 56, "contact_atoms_over_3.6_angstrom_from_the_semiconductors": 40, "structure_from_the_learned_potential": {"lattice_angstrom": [[0.0, 5.676, 0.0], [-12.041, 0.0, 0.0], [-2.016, 0.003, 44.2]], "species": ["Al", "Al", "Al", "Al", "Al", "Al", "Al", "Al", "Al", "Al", "Al", "Al", "Al", "Al", "Al", "Al", "As", "Al", "Al", "Al", "As", "As", "Al", "Al", "Al", "As", "As", "As", "As", "As", "As", "Al", "Al", "Al", "Al", "Al", "Al", "As", "As", "As", "Al", "As", "Al", "As", "Al", "As", "Al", "As", "Al", "As", "Al", "As", "Al", "As", "Al", "As", "Al", "As", "Al", "As", "Al", "As", "Al", "As", "Al", "As", "Al", "As", "Al", "As", "Al", "As", "Al", "As", "Al", "As", "Al", "As", "Al", "As", "Al", "As", "As", "As", "As", "Al", "Al", "Al", "Al", "Al", "Al", "As", "As", "As", "As", "As", "As", "Al", "Al", "Al", "As", "As", "Al", "Al", "Al", "As", "Al", "Al", "Al", "Al", "Al", "Al", "Al", "Al", "Al", "Al", "Al", "Al", "Al", "Al", "Al", "Al", "Al", "Al", "Al", "Al", "Al", "Al", "Al", "Al", "Al", "Al", "Al", "Al", "Al", "Al", "Al", "Al", "Al", "Al", "Al", "Al", "Al", "Al", "Al", "Al"], "cartesian_positions_angstrom": [[-1.021, 3.274, -18.298], [-6.984, 3.273, -18.299], [-4.002, 3.295, -18.276], [-10.023, 3.296, -18.238], [-6.978, 0.442, -18.24], [-1.028, 0.443, -18.237], [-4.003, 0.486, -18.237], [-10.023, 0.39, -18.223], [-11.671, 4.606, -16.411], [-8.372, 4.606, -16.412], [-5.568, 1.951, -16.385], [-2.439, 1.953, -16.384], [-11.461, 1.838, -16.371], [-8.581, 1.836, -16.374], [-5.41, 4.712, -16.369], [-2.59, 4.713, -16.365], [-10.026, 1.525, -14.14], [-4.004, 5.529, -14.099], [-12.02, 5.619, -14.064], [-8.029, 5.621, -14.065], [-2.012, 1.388, -14.01], [-5.994, 1.388, -14.009], [-10.028, 2.869, -12.056], [-2.001, 2.85, -12.024], [-6.013, 2.851, -12.024], [-8.022, 4.255, -12.029], [0.008, 4.255, -12.027], [-4.006, 4.228, -12.026], [-10.029, 1.42, -10.064], [-1.997, 1.414, -10.037], [-6.019, 1.414, -10.037], [-4.008, 5.682, -10.029], [-8.026, 5.681, -10.017], [-12.033, 5.681, -10.017], [-10.032, 2.831, -8.029], [-2.005, 2.838, -8.019], [-6.017, 2.838, -8.019], [-4.011, 4.255, -8.035], [-8.027, 4.251, -8.03], [-12.036, 4.25, -8.029], [0.0, 0.0, -6.021], [-2.007, 1.419, -6.021], [-8.028, 0.0, -6.021], [-10.034, 1.419, -6.021], [-4.014, 0.0, -6.021], [-6.021, 1.419, -6.021], [-10.034, 2.838, -4.014], [0.0, 4.257, -4.014], [-6.021, 2.838, -4.014], [-8.028, 4.257, -4.014], [-2.007, 2.838, -4.014], [-4.014, 4.257, -4.014], [-8.028, 0.0, -2.007], [-10.034, 1.419, -2.007], [-4.014, 0.0, -2.007], [-6.021, 1.419, -2.007], [0.0, 0.0, -2.007], [-2.007, 1.419, -2.007], [-6.021, 2.838, 0.0], [-8.028, 4.257, 0.0], [-2.007, 2.838, 0.0], [-4.014, 4.257, 0.0], [-10.034, 2.838, 0.0], [-12.041, 4.257, 0.0], [-4.014, 0.0, 2.007], [-6.021, 1.419, 2.007], [0.0, 0.0, 2.007], [-2.007, 1.419, 2.007], [-8.028, 0.0, 2.007], [-10.034, 1.419, 2.007], [-2.007, 2.838, 4.014], [-4.014, 4.257, 4.014], [-10.034, 2.838, 4.014], [0.0, 4.257, 4.014], [-6.021, 2.838, 4.014], [-8.028, 4.257, 4.014], [0.0, 0.0, 6.021], [-2.007, 1.419, 6.021], [-8.028, 0.0, 6.021], [-10.034, 1.419, 6.021], [-4.014, 0.0, 6.021], [-6.021, 1.419, 6.021], [-8.027, 4.249, 8.03], [-4.019, 4.249, 8.03], [-12.043, 4.253, 8.034], [-10.037, 2.836, 8.02], [-2.009, 2.836, 8.02], [-6.023, 2.829, 8.031], [-8.028, 5.676, 10.019], [-4.021, 5.676, 10.019], [-12.045, 5.678, 10.029], [-2.015, 1.41, 10.037], [-10.034, 1.41, 10.037], [-6.024, 1.415, 10.066], [-0.006, 4.222, 12.024], [-8.032, 4.248, 12.028], [-4.021, 4.248, 12.028], [-2.011, 2.845, 12.023], [-10.042, 2.846, 12.024], [-6.027, 2.861, 12.059], [-10.063, 1.379, 14.007], [-2.0, 1.381, 14.009], [-8.031, 5.615, 14.063], [-4.034, 5.618, 14.06], [-0.011, 5.522, 14.095], [-6.032, 1.516, 14.14], [-10.634, 4.704, 16.357], [-1.411, 4.702, 16.363], [-4.577, 1.829, 16.365], [-7.469, 1.829, 16.371], [-10.482, 1.944, 16.381], [-1.567, 1.941, 16.383], [-7.676, 4.597, 16.406], [-4.371, 4.598, 16.404], [-6.019, 0.386, 18.214], [-12.041, 0.482, 18.231], [-9.069, 0.437, 18.236], [-2.976, 0.438, 18.236], [-6.02, 3.293, 18.23], [-12.042, 3.291, 18.271], [-9.064, 3.268, 18.296], [-2.982, 3.269, 18.297], [-4.521, 1.85, 20.142], [-1.489, 1.856, 20.203], [-10.554, 1.856, 20.204], [-7.52, 1.85, 20.14], [-4.513, 4.7, 20.178], [-1.497, 4.709, 20.18], [-10.545, 4.709, 20.181], [-7.528, 4.7, 20.175], [-3.011, 0.446, 22.099], [-12.042, 0.439, 22.12], [-9.029, 0.446, 22.098], [-6.021, 0.439, 22.079], [-3.01, 3.279, 22.098], [-12.042, 3.279, 22.124], [-9.03, 3.279, 22.098], [-6.02, 3.279, 22.074], [-1.508, 4.702, 24.02], [-10.53, 4.702, 24.019], [-7.516, 4.711, 24.017], [-4.522, 4.712, 24.017], [-1.5, 1.853, 24.056], [-10.539, 1.853, 24.054], [-7.509, 1.858, 23.995], [-4.53, 1.859, 23.995]]}, "structure_relaxed_in_r2scan": {"lattice_angstrom": [[0.0, 5.676, 0.0], [-12.041, 0.0, 0.0], [-2.019, 0.005, 44.06]], "species": ["Al", "Al", "Al", "Al", "Al", "Al", "Al", "Al", "Al", "Al", "Al", "Al", "Al", "Al", "Al", "Al", "As", "Al", "Al", "Al", "As", "As", "Al", "Al", "Al", "As", "As", "As", "As", "As", "As", "Al", "Al", "Al", "Al", "Al", "Al", "As", "As", "As", "Al", "As", "Al", "As", "Al", "As", "Al", "As", "Al", "As", "Al", "As", "Al", "As", "Al", "As", "Al", "As", "Al", "As", "Al", "As", "Al", "As", "Al", "As", "Al", "As", "Al", "As", "Al", "As", "Al", "As", "Al", "As", "Al", "As", "Al", "As", "Al", "As", "As", "As", "As", "Al", "Al", "Al", "Al", "Al", "Al", "As", "As", "As", "As", "As", "As", "Al", "Al", "Al", "As", "As", "Al", "Al", "Al", "As", "Al", "Al", "Al", "Al", "Al", "Al", "Al", "Al", "Al", "Al", "Al", "Al", "Al", "Al", "Al", "Al", "Al", "Al", "Al", "Al", "Al", "Al", "Al", "Al", "Al", "Al", "Al", "Al", "Al", "Al", "Al", "Al", "Al", "Al", "Al", "Al", "Al", "Al", "Al", "Al"], "cartesian_positions_angstrom": [[-1.014, 3.286, -18.26], [-6.992, 3.286, -18.261], [-4.003, 3.306, -18.244], [-10.023, 3.291, -18.218], [-6.975, 0.432, -18.209], [-1.03, 0.433, -18.208], [-4.003, 0.464, -18.195], [-10.023, 0.386, -18.21], [-11.642, 4.622, -16.413], [-8.404, 4.621, -16.412], [-5.58, 1.938, -16.382], [-2.427, 1.94, -16.382], [-11.453, 1.836, -16.399], [-8.592, 1.836, -16.399], [-5.419, 4.689, -16.381], [-2.584, 4.69, -16.38], [-10.028, 1.548, -14.13], [-4.008, 5.503, -14.106], [-12.011, 5.627, -14.073], [-8.045, 5.628, -14.073], [-2.029, 1.359, -14.009], [-5.985, 1.36, -14.009], [-10.03, 2.885, -12.058], [-2.002, 2.84, -12.04], [-6.016, 2.841, -12.039], [-8.017, 4.268, -12.027], [-0.0, 4.268, -12.027], [-4.008, 4.222, -12.023], [-10.031, 1.426, -10.063], [-1.999, 1.418, -10.035], [-6.02, 1.418, -10.035], [-4.01, 5.681, -10.045], [-8.025, 5.684, -10.028], [-12.036, 5.684, -10.028], [-10.032, 2.834, -8.038], [-2.006, 2.841, -8.03], [-6.017, 2.841, -8.03], [-4.012, 4.263, -8.032], [-8.028, 4.257, -8.026], [-12.036, 4.257, -8.026], [0.0, 0.0, -6.021], [-2.007, 1.419, -6.021], [-8.028, 0.0, -6.021], [-10.034, 1.419, -6.021], [-4.014, 0.0, -6.021], [-6.021, 1.419, -6.021], [-10.034, 2.838, -4.014], [0.0, 4.257, -4.014], [-6.021, 2.838, -4.014], [-8.028, 4.257, -4.014], [-2.007, 2.838, -4.014], [-4.014, 4.257, -4.014], [-8.028, 0.0, -2.007], [-10.034, 1.419, -2.007], [-4.014, 0.0, -2.007], [-6.021, 1.419, -2.007], [0.0, 0.0, -2.007], [-2.007, 1.419, -2.007], [-6.021, 2.838, 0.0], [-8.028, 4.257, 0.0], [-2.007, 2.838, 0.0], [-4.014, 4.257, 0.0], [-10.034, 2.838, 0.0], [-12.041, 4.257, 0.0], [-4.014, 0.0, 2.007], [-6.021, 1.419, 2.007], [0.0, 0.0, 2.007], [-2.007, 1.419, 2.007], [-8.028, 0.0, 2.007], [-10.034, 1.419, 2.007], [-2.007, 2.838, 4.014], [-4.014, 4.257, 4.014], [-10.034, 2.838, 4.014], [0.0, 4.257, 4.014], [-6.021, 2.838, 4.014], [-8.028, 4.257, 4.014], [0.0, 0.0, 6.021], [-2.007, 1.419, 6.021], [-8.028, 0.0, 6.021], [-10.034, 1.419, 6.021], [-4.014, 0.0, 6.021], [-6.021, 1.419, 6.021], [-8.027, 4.257, 8.029], [-4.018, 4.257, 8.029], [-12.043, 4.263, 8.035], [-10.038, 2.839, 8.034], [-2.007, 2.838, 8.034], [-6.022, 2.831, 8.042], [-8.03, 5.681, 10.036], [-4.018, 5.681, 10.036], [-12.044, 5.678, 10.054], [-2.014, 1.417, 10.044], [-10.034, 1.417, 10.043], [-6.024, 1.424, 10.071], [-0.004, 4.22, 12.037], [-8.038, 4.265, 12.04], [-4.013, 4.266, 12.04], [-2.011, 2.836, 12.053], [-10.039, 2.836, 12.054], [-6.025, 2.88, 12.072], [-10.07, 1.356, 14.03], [-1.982, 1.358, 14.03], [-8.009, 5.623, 14.091], [-4.043, 5.624, 14.091], [-0.006, 5.498, 14.126], [-6.027, 1.543, 14.148], [-10.627, 4.688, 16.408], [-1.419, 4.688, 16.409], [-4.591, 1.834, 16.423], [-7.454, 1.834, 16.425], [-10.462, 1.938, 16.408], [-1.584, 1.937, 16.408], [-7.647, 4.62, 16.438], [-4.399, 4.62, 16.438], [-6.022, 0.386, 18.241], [-12.043, 0.465, 18.227], [-9.069, 0.433, 18.244], [-2.976, 0.433, 18.244], [-6.022, 3.292, 18.247], [-12.043, 3.306, 18.276], [-9.054, 3.287, 18.296], [-2.991, 3.286, 18.296], [-4.519, 1.849, 20.142], [-1.508, 1.85, 20.176], [-10.537, 1.85, 20.176], [-7.524, 1.849, 20.141], [-4.504, 4.702, 20.176], [-1.478, 4.71, 20.18], [-10.566, 4.71, 20.18], [-7.54, 4.702, 20.176], [-3.011, 0.442, 22.054], [-12.042, 0.451, 22.072], [-9.031, 0.442, 22.053], [-6.021, 0.451, 22.037], [-3.011, 3.278, 22.055], [-12.042, 3.27, 22.068], [-9.031, 3.278, 22.055], [-6.021, 3.271, 22.044], [-1.52, 4.705, 23.93], [-10.522, 4.704, 23.929], [-7.499, 4.713, 23.925], [-4.543, 4.713, 23.925], [-1.505, 1.851, 23.964], [-10.537, 1.85, 23.964], [-7.527, 1.852, 23.93], [-4.515, 1.852, 23.93]]}}, {"contact_face": "(100)", "contact_strains_percent": [0.5, -5.2], "area_angstrom2": 45.6, "formula": "Al68As30", "electron_barrier_eV": 0.91, "hole_barrier_eV": 1.08, "interface_energy_J_per_m2": 1.1, "k_mesh": [6, 4, 1], "largest_force_eV_per_angstrom": 0.059, "relaxation_settled": true, "thickest_mixed_layer_angstrom": 0.0, "contact_atoms": 38, "contact_atoms_over_3.6_angstrom_from_the_semiconductors": 30, "structure_from_the_learned_potential": {"lattice_angstrom": [[0.0, 5.676, 0.0], [-8.028, 0.0, 0.0], [1.328, 2.834, 44.778]], "species": ["Al", "Al", "Al", "Al", "Al", "Al", "Al", "Al", "Al", "Al", "As", "As", "Al", "Al", "Al", "Al", "As", "As", "As", "As", "Al", "Al", "Al", "Al", "As", "As", "Al", "As", "Al", "As", "Al", "As", "Al", "As", "Al", "As", "Al", "As", "Al", "As", "Al", "As", "Al", "As", "Al", "As", "Al", "As", "Al", "As", "Al", "As", "Al", "As", "As", "As", "Al", "Al", "Al", "Al", "As", "As", "As", "As", "Al", "Al", "Al", "Al", "As", "As", "Al", "Al", "Al", "Al", "Al", "Al", "Al", "Al", "Al", "Al", "Al", "Al", "Al", "Al", "Al", "Al", "Al", "Al", "Al", "Al", "Al", "Al", "Al", "Al", "Al", "Al", "Al", "Al"], "cartesian_positions_angstrom": [[-3.646, 3.36, -18.342], [-6.323, 3.25, -18.316], [-3.637, 0.46, -18.285], [-6.319, 0.449, -18.267], [-0.97, 3.291, -18.253], [-0.966, 0.454, -18.225], [-2.386, 1.965, -16.403], [-7.619, 4.601, -16.404], [-5.158, 1.932, -16.3], [-4.816, 4.672, -16.33], [-2.009, 1.347, -14.057], [-6.022, 1.486, -14.014], [-7.977, 5.656, -14.078], [-4.075, 5.631, -14.011], [-1.996, 2.839, -12.069], [-6.014, 2.877, -12.01], [0.001, 4.263, -12.049], [-3.996, 4.237, -12.008], [-1.998, 1.425, -10.054], [-6.02, 1.41, -10.04], [-0.002, 5.675, -10.029], [-4.002, 5.685, -10.019], [-6.019, 2.834, -8.025], [-2.004, 2.838, -8.026], [-8.024, 4.253, -8.031], [-4.011, 4.254, -8.029], [-4.014, 0.0, -6.021], [-6.021, 1.419, -6.021], [0.0, 0.0, -6.021], [-2.007, 1.419, -6.021], [-2.007, 2.838, -4.014], [-4.014, 4.257, -4.014], [-6.021, 2.838, -4.014], [0.0, 4.257, -4.014], [0.0, 0.0, -2.007], [-2.007, 1.419, -2.007], [-4.014, 0.0, -2.007], [-6.021, 1.419, -2.007], [-6.021, 2.838, 0.0], [0.0, 4.257, 0.0], [-2.007, 2.838, 0.0], [-4.014, 4.257, 0.0], [-4.014, 0.0, 2.007], [-6.021, 1.419, 2.007], [0.0, 0.0, 2.007], [-2.007, 1.419, 2.007], [-2.007, 2.838, 4.014], [-4.014, 4.257, 4.014], [-6.021, 2.838, 4.014], [0.0, 4.257, 4.014], [0.0, 0.0, 6.021], [-2.007, 1.419, 6.021], [-4.014, 0.0, 6.021], [-6.021, 1.419, 6.021], [-8.029, 4.25, 8.026], [-4.015, 4.25, 8.03], [-2.01, 2.83, 8.027], [-6.022, 2.835, 8.028], [-8.024, 5.678, 10.018], [-4.024, 5.668, 10.029], [-2.014, 1.404, 10.04], [-6.019, 1.418, 10.054], [-8.023, 4.23, 12.007], [-4.024, 4.256, 12.05], [-2.013, 2.869, 12.011], [-6.022, 2.833, 12.068], [-0.078, 5.626, 14.005], [-3.981, 5.648, 14.076], [-2.027, 1.478, 14.016], [-6.04, 1.338, 14.054], [-0.816, 4.67, 16.326], [-1.15, 1.927, 16.299], [-3.624, 4.596, 16.402], [-6.408, 1.949, 16.401], [-4.999, 0.443, 18.226], [-2.323, 0.442, 18.262], [-5.003, 3.282, 18.252], [-7.668, 0.455, 18.288], [-2.327, 3.244, 18.313], [-7.677, 3.35, 18.336], [-0.978, 1.866, 20.34], [-6.329, 1.868, 20.351], [-3.668, 1.863, 20.299], [-1.005, 4.721, 20.354], [-6.339, 4.718, 20.309], [-3.674, 4.709, 20.364], [-7.673, 0.448, 22.4], [-5.0, 0.452, 22.388], [-2.324, 0.46, 22.385], [-7.673, 3.292, 22.395], [-5.001, 3.296, 22.377], [-2.322, 3.286, 22.39], [-6.337, 4.702, 24.478], [-3.652, 4.7, 24.444], [-0.976, 4.71, 24.425], [-6.347, 1.872, 24.416], [-3.678, 1.88, 24.416], [-0.977, 1.882, 24.475]]}, "structure_relaxed_in_r2scan": {"lattice_angstrom": [[0.0, 5.676, 0.0], [-8.028, 0.0, 0.0], [1.271, 2.831, 44.822]], "species": ["Al", "Al", "Al", "Al", "Al", "Al", "Al", "Al", "Al", "Al", "As", "As", "Al", "Al", "Al", "Al", "As", "As", "As", "As", "Al", "Al", "Al", "Al", "As", "As", "Al", "As", "Al", "As", "Al", "As", "Al", "As", "Al", "As", "Al", "As", "Al", "As", "Al", "As", "Al", "As", "Al", "As", "Al", "As", "Al", "As", "Al", "As", "Al", "As", "As", "As", "Al", "Al", "Al", "Al", "As", "As", "As", "As", "Al", "Al", "Al", "Al", "As", "As", "Al", "Al", "Al", "Al", "Al", "Al", "Al", "Al", "Al", "Al", "Al", "Al", "Al", "Al", "Al", "Al", "Al", "Al", "Al", "Al", "Al", "Al", "Al", "Al", "Al", "Al", "Al", "Al"], "cartesian_positions_angstrom": [[-3.633, 3.357, -18.33], [-6.306, 3.254, -18.313], [-3.64, 0.441, -18.292], [-6.316, 0.462, -18.253], [-0.973, 3.299, -18.315], [-0.976, 0.446, -18.272], [-2.303, 1.958, -16.407], [-7.657, 4.587, -16.392], [-5.157, 1.911, -16.306], [-4.829, 4.677, -16.343], [-2.038, 1.339, -14.052], [-6.034, 1.505, -14.005], [-7.981, 5.65, -14.073], [-4.115, 5.622, -14.002], [-2.004, 2.835, -12.074], [-6.019, 2.883, -12.003], [-0.009, 4.269, -12.039], [-4.001, 4.242, -11.996], [-2.002, 1.43, -10.048], [-6.027, 1.412, -10.035], [-0.01, 5.677, -10.03], [-4.005, 5.689, -10.02], [-6.022, 2.836, -8.029], [-2.006, 2.841, -8.03], [-8.028, 4.258, -8.025], [-4.014, 4.258, -8.022], [-4.014, 0.0, -6.021], [-6.021, 1.419, -6.021], [0.0, 0.0, -6.021], [-2.007, 1.419, -6.021], [-2.007, 2.838, -4.014], [-4.014, 4.257, -4.014], [-6.021, 2.838, -4.014], [0.0, 4.257, -4.014], [0.0, 0.0, -2.007], [-2.007, 1.419, -2.007], [-4.014, 0.0, -2.007], [-6.021, 1.419, -2.007], [-6.021, 2.838, 0.0], [0.0, 4.257, 0.0], [-2.007, 2.838, 0.0], [-4.014, 4.257, 0.0], [-4.014, 0.0, 2.007], [-6.021, 1.419, 2.007], [0.0, 0.0, 2.007], [-2.007, 1.419, 2.007], [-2.007, 2.838, 4.014], [-4.014, 4.257, 4.014], [-6.021, 2.838, 4.014], [0.0, 4.257, 4.014], [0.0, 0.0, 6.021], [-2.007, 1.419, 6.021], [-4.014, 0.0, 6.021], [-6.021, 1.419, 6.021], [-8.022, 4.255, 8.02], [-4.008, 4.255, 8.024], [-2.003, 2.833, 8.029], [-6.014, 2.838, 8.03], [-8.008, 5.683, 10.018], [-4.013, 5.671, 10.031], [-2.002, 1.407, 10.033], [-6.005, 1.424, 10.043], [-7.995, 4.234, 11.992], [-4.006, 4.259, 12.039], [-1.986, 2.877, 12.003], [-6.001, 2.824, 12.069], [-0.057, 5.615, 13.996], [-3.928, 5.641, 14.068], [-1.98, 1.487, 13.996], [-6.011, 1.336, 14.049], [-0.79, 4.639, 16.314], [-1.15, 1.886, 16.311], [-3.66, 4.593, 16.399], [-6.368, 1.974, 16.388], [-4.988, 0.447, 18.264], [-2.328, 0.452, 18.256], [-4.987, 3.287, 18.308], [-7.669, 0.435, 18.263], [-2.326, 3.243, 18.302], [-7.666, 3.342, 18.331], [-0.99, 1.85, 20.37], [-6.354, 1.87, 20.401], [-3.664, 1.857, 20.326], [-0.994, 4.716, 20.397], [-6.349, 4.72, 20.365], [-3.65, 4.708, 20.398], [-7.683, 0.447, 22.429], [-5.008, 0.442, 22.403], [-2.331, 0.454, 22.409], [-7.688, 3.281, 22.418], [-5.012, 3.303, 22.387], [-2.321, 3.28, 22.397], [-6.345, 4.695, 24.462], [-3.67, 4.698, 24.439], [-1.012, 4.701, 24.43], [-6.36, 1.871, 24.426], [-3.689, 1.878, 24.397], [-1.011, 1.882, 24.467]]}}], "run_times": ["structure search with the learned potential PET-MAD, 5 runs (80 to 146 atoms): 304 to 676 s each on 16 vCPUs (AMD EPYC).", "r²SCAN relaxation in our DFT code, 4 runs (80 to 146 atoms): 41 to 75 s each on 16 vCPUs (AMD EPYC).", "r²SCAN single point in our DFT code (80 atoms): 137 s on 16 vCPUs (Intel Xeon).", "r²SCAN single point in our DFT code, 3 runs (98 to 146 atoms): 90 to 98 s each on 16 vCPUs (AMD EPYC)."]}